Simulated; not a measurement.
{"what": "Modifying a surface, as before an etch: H replaced by Br, on diamond(111), with one H on each top C atom", "coverage": "4 exchanges in the cell, which is 4.6 per nm², or 1/4 for each (1×1) cell of the unreconstructed face", "series": "The coverage changes, through 1, 4, 8, 12 and 16 in the cell.", "method": "Plane-wave PAW DFT in our DFT code, with a smooth cutoff centred on 570 eV, a Γ-centred 3×3 mesh, a dipole correction, and Gaussian smearing of 0.02 eV, extrapolated to zero. Slabs and gases were relaxed in r²SCAN+rVV10. RPBE, rev-vdW-DF2 and HSE06 are single points on the r²SCAN+rVV10 structures and lattice, and of those only rev-vdW-DF2 has dispersion. The cell keeps the untreated lattice, so a modified layer can be strained. Energies have no zero-point, thermal or spin–orbit terms, and none is a barrier. Each slab's energy had a search for lower electronic states, spin-polarised ones included (a lighter one in HSE06). Each gas is the lowest of a few shapes, in each functional's own lowest spin, which needn't be the measured ground state.", "starting_surface": "C₉₆H₃₂, over 87.7 Å². The slab was cut from the bulk crystal, with 3 bilayers and an H-capped back. The lowest bilayer and its H are held.", "search": "Basin hopping with short anneals, on the learned potentials PET-MAD-XS and PET-MAD-S (1.6), which have no spin, tried 9,540 structures, with the added atoms on the surface, in its bonds and beneath it. The lowest structures at a lower coverage (repeated at other sites) and with other added elements were also tried here, first on a learned potential. The surface's own atoms could move, but none was added or lost beyond the exchange, which fixes only the net composition. A structure didn't count if a molecule had come off (but for a hydride that hydrogen bonds hold), if two like added atoms had bonded, if one lay among the held atoms, or if it stood over 6 Å above the starting top. DFT calculated 4 of them and relaxed 2, with PET-MAD-S choosing the optimiser's steps. The lowest in this cell needn't be the real surface's form, nor one that it can reach.", "known_errors": "This kind's check against measurements passed for structures, and missed for energies and levels. In r²SCAN+rVV10, 25 bond lengths of adatoms on metals, Si and Ge were off by a mean 1.3% (0.03 Å), and the commonest site was right in all 30 layers, though for I on Ni(100) the lowest structure was a rebuilt one, and not the measured overlayer. It overbound H, O, Cl and I on metals by a mean 12% of the bond to the free atom (0.41 eV in 14 cases, against a mark of 8%), and by 28% in the four with a halogen. On those 14, rev-vdW-DF2 erred by 12% and RPBE by 5%. They take the lowest calculated coverage, which can be below the measured one. In r²SCAN+rVV10, eight changes of a work function, ionisation energy or electron affinity were off by a mean 38% (0.51 eV, against a mark of 25%), and 11 of 12 measured signs were right. The largest error was 87% (2.6 eV), for O on diamond, where the search found a rebuilt layer that the real surface needn't have. No binding energy was checked on a semiconductor. Against nine measured enthalpies of reactions among main-group gases, the bare electronic energies were off by a mean 2% (0.16 eV) in r²SCAN+rVV10, 8% in RPBE, 5% in rev-vdW-DF2 and 2% in HSE06. Against four of tungsten's fluorides, which also lack spin–orbit coupling, r²SCAN+rVV10 overbound by a mean 7% (0.9 eV). Removal energies haven't been checked against measurements, and aren't etch rates. They can jump by several eV between coverages, with how well the hole heals. Of about 1,600 whose remaining atoms another calculation also reached, a fifth were over 10% lower with the rest in its lowest known form. RPBE's removal energies can be far below the others'. In one test each on Si, TiN and HfO₂, relaxing the slabs in RPBE at its own volume raised them by 1, 5 and 19% (up to 0.65 eV), which closed under a fifth of that difference. A second search, twice as hard and from another seed, ended over 0.05 eV a cell above or below the first in 3 of 78 plain overlayers, and in 33 of 76 rebuilt layers. Those 33 differed by a median 3% of the mean reaction energy (0.04 eV), and four by over 10%. On the same structures and one k-point, VASP differed from our DFT code by a mean 0.7% in both 173 reaction energies (0.01 eV) and 100 removal energies (0.03 eV).", "lowest_structure_in_r²SCAN+rVV10": "The added atoms lie on the surface, and break none of its back bonds.", "reaction_energies_eV (negative is downhill)": [{"reaction": "H(surface) + HBr(g) → Br(surface) + H₂(g)", "mean_from_the_starting_surface": {"r²SCAN+rVV10": 0.58, "RPBE": 1.04, "rev-vdW-DF2": 0.53, "HSE06": 0.95}, "methods_on_its_sign": "they agree", "mean_from_1_to_4_in_the_cell": {"r²SCAN+rVV10": 0.6, "RPBE": 1.07, "rev-vdW-DF2": 0.54, "HSE06": 0.97}}, {"reaction": "H(surface) + 1/2 Br₂(g) → Br(surface) + 1/2 H₂(g)", "mean_from_the_starting_surface": {"r²SCAN+rVV10": 0.06, "RPBE": 0.56, "rev-vdW-DF2": 0.08, "HSE06": 0.41}, "methods_on_its_sign": "they agree"}], "taking_off_an_atom": {"about": "The energy to take one atom of the surface into the gas, alone or with ligands from within 5 Å. PET-MAD-S ranked up to 12 unlike atoms that have enough within that reach, mostly with only their own and the nearest others, and DFT relaxed what the easiest of those left behind. That had no further search, so each value is an upper bound on its reaction's energy in this cell. A lone atom was taken from a modified site. Bonds and moves are net changes, since a like atom can drop into the hole. Only these products were tried.", "from_this_surface": [{"leaves_as": "CBr(g)", "its_unpaired_electrons_in_r²SCAN+rVV10": 1, "energy_eV": {"r²SCAN+rVV10": 10.05, "RPBE": 8.64, "rev-vdW-DF2": 9.98, "HSE06": 10.08}, "methods_on_the_sign": "they agree", "bonds_cut": {"C–C": 3}, "its_ligands": "It had 1 of its 1 ligand already. For this product no atom was tried with its neighbours' ligands, which could cost less.", "atoms_tried": 1, "largest_move_of_the_rest_Å": 0.12}, {"leaves_as": "CBr₂(g)", "its_unpaired_electrons_in_r²SCAN+rVV10": 0, "energy_eV": {"r²SCAN+rVV10": 10.18, "RPBE": 8.12, "rev-vdW-DF2": 9.94, "HSE06": 10.01}, "methods_on_the_sign": "they agree", "bonds_cut": {"C–C": 3, "C–Br": 1}, "its_ligands": "It had 1 of its 2 ligands, and took 1 from other atoms.", "atoms_tried": 4, "largest_move_of_the_rest_Å": 0.12}, {"leaves_as": "CBr₄(g)", "its_unpaired_electrons_in_r²SCAN+rVV10": 0, "energy_eV": {"r²SCAN+rVV10": 11.88, "RPBE": 9.24, "rev-vdW-DF2": 11.79, "HSE06": 11.16}, "methods_on_the_sign": "they agree", "bonds_cut": {"C–C": 3, "C–H": 1, "C–Br": 4}, "net_bonds_gained_by_the_rest": {"C–H": 1}, "its_ligands": "It had none of its 4 ligands, and took 4 from other atoms.", "atoms_tried": 2, "largest_move_of_the_rest_Å": 1.28, "doubts": ["Some of these results are doubtful; see the notes after them."], "notes_on_the_results": {"doubts": ["In r²SCAN+rVV10 the program warned of: unconfirmed state.", "In RPBE the program warned of: unconfirmed state.", "In rev-vdW-DF2 the program warned of: unconfirmed state."]}}], "from_the_starting_surface": [{"leaves_as": "CH(g)", "its_unpaired_electrons_in_r²SCAN+rVV10": 1, "energy_eV": {"r²SCAN+rVV10": 11.48, "RPBE": 10.68, "rev-vdW-DF2": 11.51, "HSE06": 11.79}, "methods_on_the_sign": "they agree", "bonds_cut": {"C–C": 3}, "its_ligands": "It had 1 of its 1 ligand already. For this product no atom was tried with its neighbours' ligands, which could cost less.", "atoms_tried": 1, "largest_move_of_the_rest_Å": 0.11}]}, "the_modified_layer": {"about": "All in r²SCAN+rVV10, as means over each group. For the surface's own atoms, two numbers are the values before and after the modification. Bonds are judged by distance. A back bond joins two of the starting surface's atoms, other than H and terminal groups, and counts as broken once it's 25% longer or another atom has gone into it. ICOHP (more negative for a stronger covalent bond, and not a bond energy) and the bond order ICOBI come from our DFT code's own, still provisional projection, and compare only between bonds of the same elements. Bader's charges are left out where their basins are in doubt. Löwdin's depend on the projection, and show only trends.", "added_atoms": [{"atoms": "4 Br, bonded to 1 C", "height_over_those_Å": 2.05, "Bader_charge_e": -0.2, "Löwdin_charge_e": -0.09, "Br–C": {"length_Å": 2.05, "ICOHP_eV": -5.35, "ICOBI": 0.85}}], "lowest_and_highest_added_atom_over_the_starting_top_Å": [0.94, 0.94], "mean_distance_to_the_nearest_like_added_atom_Å": {"Br": 4.36}, "the_surface's_atoms": [{"atoms": "4 C, bonded to 1 Br of the added atoms", "rise_Å": -0.01, "Bader_charge_e": [0.02, -0.02], "change_of_Löwdin_charge_e": 0.17, "back_bonds_an_atom": {"before": 3.0, "kept": 3.0}, "kept_back_bonds": {"to": "C", "length_Å": [1.532, 1.53], "ICOHP_eV": [-10.78, -11.04], "ICOBI": [0.967, 0.973]}}], "broken_back_bonds_in_the_cell": 0}, "levels_eV": {"about": "The edges are the highest filled and lowest empty levels on the mesh, from the vacuum over the top face. The whole slab's are often states of its untreated back, so the upper half's take only levels with a third or more of their weight above about the starting slab's middle, and can jump by 1 eV or more as a level crosses that share. They are a thin slab's, which may be surface states, and aren't the bulk's ionisation energy or electron affinity.", "edges": {"r²SCAN+rVV10": {"before": {"whole_slab": [-3.81, -0.7], "upper_half": [-3.81, -0.7]}, "after": {"whole_slab": [-5.47, -2.36], "upper_half": [-5.47, -2.21]}}, "HSE06": {"before": {"whole_slab": [-4.24, -0.72], "upper_half": [-4.24, -0.72]}, "after": {"whole_slab": [-5.93, -2.34], "upper_half": [-5.93, -1.69]}}}, "rise_of_the_vacuum_level_over_the_held_atoms'_potential": {"r²SCAN+rVV10": 1.67, "RPBE": 1.6, "rev-vdW-DF2": 1.51, "HSE06": 1.69}}, "other_structures": {"others_that_r²SCAN+rVV10_relaxed_to_within_0.01_to_0.2_eV_a_cell": 1}, "structure": {"about": "Relaxed in r²SCAN+rVV10, in Cartesian Å, and without its 48 deepest atoms.", "cell": [[10.062, 0.0, 0.0], [-5.031, 8.714, 0.0], [0.0, 0.0, 26.0]], "added": ["Br -1.26 5.08 9.74", "Br 2.51 7.26 9.74", "Br 1.25 0.72 9.74", "Br 5.03 2.90 9.74"], "others": ["H 1.27 5.06 8.80", "H -0.01 7.29 8.80", "H 5.04 7.24 8.80", "H 6.27 5.11 8.80", "H 3.79 0.70 8.80", "H 2.50 2.93 8.80", "H 7.56 2.88 8.80", "H 8.79 0.75 8.80", "H 3.78 5.09 8.79", "H -2.51 7.26 8.79", "H 6.29 0.73 8.79", "H 0.00 2.91 8.79", "C 1.26 5.07 7.70", "C -0.01 7.27 7.70", "C 6.28 5.09 7.70", "C 5.03 7.25 7.70", "C 3.78 0.72 7.70", "C 2.51 2.91 7.70", "C 8.80 0.73 7.70", "C 7.55 2.90 7.70", "C 3.78 5.08 7.70", "C 6.29 0.73 7.70", "C 0.00 2.91 7.70", "C -2.51 7.26 7.70", "C 2.51 7.26 7.69", "C -1.26 5.08 7.69", "C 5.03 2.90 7.69", "C 1.26 0.73 7.69", "C 3.78 7.99 7.23", "C 0.00 5.81 7.23", "C 6.29 3.63 7.23", "C 2.52 1.45 7.23", "C 1.25 7.99 7.22", "C -2.52 5.81 7.22", "C 3.77 3.63 7.22", "C 0.00 1.45 7.22", "C 2.52 5.81 7.22", "C -3.77 7.98 7.22", "C 5.03 1.45 7.22", "C -1.26 3.63 7.22", "C 5.03 5.81 7.20", "C -1.26 7.99 7.20", "C 7.55 1.45 7.20", "C 1.26 3.63 7.20", "C 0.00 5.81 5.67", "C 3.77 7.99 5.67", "C 2.51 1.45 5.67", "C 6.28 3.63 5.67", "C 2.52 5.81 5.67", "C 1.26 7.98 5.67", "C -2.51 5.81 5.67", "C -3.77 7.99 5.67", "C 5.03 1.46 5.67", "C 3.78 3.63 5.67", "C 0.00 1.45 5.67", "C -1.26 3.64 5.67", "C 5.03 5.81 5.66", "C -1.26 7.99 5.66", "C 1.26 3.63 5.66", "C 7.55 1.45 5.66", "C 5.03 0.00 5.16", "C -3.77 6.54 5.16", "C 2.52 4.36 5.16", "C -1.26 2.18 5.16", "C 1.26 6.54 5.16", "C 5.03 8.71 5.16", "C 3.77 2.18 5.16", "C 7.55 4.36 5.16", "C 3.77 6.54 5.15", "C 2.52 8.71 5.15", "C -1.26 6.53 5.15", "C 2.52 0.00 5.15", "C 6.29 2.18 5.15", "C 5.03 4.36 5.15", "C 1.26 2.18 5.15", "C 0.00 4.36 5.15"]}, "beyond_DFT": {"method": "The RPA is exact exchange and the random-phase approximation's correlation on PBEsol's orbitals, in our DFT code, as single points without spin on the r²SCAN+rVV10 structures, and rSE adds renormalised single excitations. The slabs have one shifted k-point, or 2×2 where that needed a large correction, and 10 Å or more of vacuum, and the response a cutoff of 200 eV, with our DFT code's own corrections for the mesh and that cutoff. A 2×2 mesh moved three such energies by at most 2%, and six with large corrections by 1 to 22% (about 0.02 eV at most). 400 eV moved three on Si(100) by about 1%. These values haven't been checked against measurements.", "k_mesh": "1×1", "reaction": "H(surface) + HBr(g) → Br(surface) + H₂(g)", "mean_from_the_starting_surface_eV": {"RPA": 0.61, "RPA+rSE": 0.46}}, "run_times": ["r²SCAN+rVV10 relaxation of the starting surface in our DFT code, with other functionals' single points (128 atoms): 671 s on 16 vCPUs (AMD EPYC 9755).", "r²SCAN+rVV10 relaxations of a gas in our DFT code, with other functionals' single points, 7 runs (2 to 5 atoms): 29 to 1,543 s each on 8 vCPUs (AMD EPYC, AMD EPYC 9755).", "relaxations with the treatment undone, on the learned potential PET-MAD-S (1.6): 176 s on 16 vCPUs (AMD EPYC 9755).", "r²SCAN+rVV10 relaxations of the surfaces that products leave behind, in our DFT code, with other functionals' single points, 2 runs (126 atoms): 3,069 to 7,799 s each on 16 vCPUs (Intel Xeon 6975P-C).", "HSE06 single points in our DFT code, from r²SCAN+rVV10's states, 2 runs (128 atoms): 67 to 94 s each on one H100.", "basin hopping on the learned potentials PET-MAD-XS and PET-MAD-S (1.6), 2 runs (128 atoms): 1,416 to 1,943 s each on 16 vCPUs (AMD EPYC).", "r²SCAN+rVV10 relaxations of a coverage's candidates in our DFT code, with other functionals' single points (128 atoms): 911 s on 16 vCPUs (Intel Xeon 6975P-C).", "relaxations with a learned potential, and not DFT (128 atoms): 2 s on one shared H100.", "the RPA on PBEsol's orbitals, in our DFT code, 3 runs (2 to 128 atoms): 11 to 33 s each on one H100.", "the RPA on PBEsol's orbitals, in our DFT code (2 atoms): 13 s on one H200."]}